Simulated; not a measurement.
{"formula": "NbSeS", "space_group": "P-3m1", "property": "optical response and colour of a metal", "method": {"name": "r²SCAN+rVV10", "program": "dft", "known_error": "In our tests on 21 metals, its reflectance near 633 nm missed the measured one by 4 percentage points in the median, but by 19 to 28 in copper, TiN and AuAl₂, and in an earlier test by 38 in VN."}, "notes": ["The spectrum is that of independent particles, without local fields or spin–orbit coupling. The free electrons' damping isn't calculated, but taken as 0.1 eV. The transitions between bands are smeared by 0.1 eV, and their lifetimes, which would smooth peaks and dips, are left out.", "A reflectance is a flat surface's at normal incidence, and the colour is that of its mirror reflection in daylight. They and ε are means over polarisations. The film is free-standing and has that mean ε, and the sunlight is AM1.5G. The sphere is far smaller than the wavelength, and a value for a range is a mean over photon energy.", "These are the figures of the magnetic order that is given, and can change much with that order. The plasma energy and colour can be far off if the moments are false. Local fields would change ε most for light polarised perpendicular to its layers.", "The lowest plasmon is taken as the first energy at which ε₁ rises through zero with an ε₂ under 2, or under 5 if that zero is sharp. The strongest peak of energy loss can lie far higher.", "The remaining notes are on the crystal's structure and ground state.", "r²SCAN+rVV10 can give a metal moments that are too large, or that the real one lacks, and can choose the wrong order."], "caution": "The crystal's structure or ground state is in some doubt; see the notes after the results.", "structure": {"cell": {"a": 3.409, "c": 12.511}, "sites": [["Nb", "2c", 0, 0, 0.2354], ["Se", "2d", "1/3", "2/3", 0.3727], ["S", "2d", "1/3", "2/3", 0.1153]], "relaxed_in": "r²SCAN+rVV10", "starting_structure": "a calculated one from the Materials Project"}, "values": {"unscreened_plasma_energy_of_free_electrons_eV": 1.63, "least_unscreened_plasma_energy_over_polarisations_eV": 1.18, "polarisation_of_plasmon_and_onset": "across c", "lowest_plasmon_eV": 0.51, "interband_onset_eV": null, "width_of_clear_window_above_plasmon_eV": 0.54, "reflectance_percent": {"450 nm": 38, "550 nm": 32, "633 nm": 31, "650 nm": 31}, "permittivity_at_633_nm": {"ε1": 10, "ε2": 5.8}, "interband_ε2": {"0.5 eV": 0.85, "0.75 eV": 0.43, "1 eV": 2.3, "1.25 eV": 4.2, "1.5 eV": 6.4, "2 eV": 5.7, "3 eV": 10, "5 eV": 9.6}, "colour_CIELAB": {"L*": 64, "a*": 1, "b*": -7, "C*": 7}, "sunlight_absorbed_by_an_opaque_piece_percent": 67, "daylight_through_a_10_nm_film_percent": 49, "width_of_hyperbolic_range_eV": 0.0, "absorption_of_a_small_sphere_in_water_um2_per_um3": {"400 to 700 nm": 6.8, "700 to 1350 nm": 2.9}, "mean_interband_ε2_from_800_to_2500_nm": 2.7}, "ground_state": {"method": "r²SCAN+rVV10", "program": "dft", "energy_above_hull_meV_per_atom": 11, "magnetic_order": "ferromagnetic", "kind_of_order_is_decided_in_this_method": false}, "notes_on_the_results": {"notes": ["The free electrons' plasma energy is 1.63 eV (1.8 across c and 1.2 along c). The plasmon is given for light polarised across c, where the crystal conducts best. With the transitions between bands, the lowest plasmon lies at 0.51 eV, where that polarisation's ε₁ rises through zero and ε₂, with the free electrons' part, is 2.9. With such a loss a zero counts only if its width is under a fifth of its energy, and this one's width is 0.10 eV, which depends on the assumed damping. By axis, the lowest plasmons are: 0.51 eV across c and none under 8 eV (a zero at 0.44 eV is too damped) along c.", "Up to 8 eV, the mean ε₂ of the transitions between bands has local peaks of 8.6 at 1.6 eV, 12 at 2.9 eV, 16 at 4.2 eV and 12 at 5.4 eV. For light polarised across c, the ε₂ of the transitions between bands is already over 1 at 0.3 eV, the lowest energy that is looked at, so no onset is given. But it falls under 1 higher up. Counting only energies below 5 eV, it stays there longest from 0.44 eV, and that stretch ends at 1.05 eV. It stays under 1 from the plasmon up to 1.05 eV, which is a clear window of 0.54 eV.", "At 633 nm, by axis, ε is 12 + 7.9i across c and 7.9 + 1.5i along c. Depending on the polarisation, it reflects 35% across c and 23% along c, a contrast of 12 points.", "Between 0.5 and 5 eV, a small sphere of it in water absorbs with its most prominent peak at 3.18 eV, where its cross-section for each volume is 16 μm² per μm³ and ε is 4.6 + 9.4i for the polarisation that absorbs most. By 5 eV that cross-section has risen further, to 36. The sphere's plasmon needs ε₁ near −3.5 and a small ε₂.", "From 5.44 eV to 6.00 eV, ε₁ is negative for one polarisation and positive for another, and that is the widest of several such stretches. But to count as hyperbolic it has to be larger in size than ε₂ in both, and no such range is 0.05 eV wide. Within that stretch it comes nearest at 5.69 eV, where ε is −1.6 + 9.3i across c and 2.4 + 14i along c.", "The remaining notes are on the crystal's structure and ground state.", "The magnetic order is undecided, since the lowest states are too close to rank with confidence."]}, "run_times": {"this_property": ["r²SCAN+rVV10 single point with independent-particle optics (6 atoms, 1,024 k-points, 83 bands, k·p interpolation between the k-points, spin-polarised): 20 s on 16 vCPUs (AMD EPYC)."]}}